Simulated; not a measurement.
{"formula": "TiRuPtZn", "space_group": "F-43m", "property": "optical response and colour of a metal", "method": {"name": "r²SCAN", "program": "dft", "known_error": "In our tests on 21 metals, its reflectance near 633 nm missed the measured one by 4 percentage points in the median, but by 19 to 28 in copper, TiN and AuAl₂, and in an earlier test by 38 in VN."}, "notes": ["The spectrum is that of independent particles, without local fields or spin–orbit coupling. The free electrons' damping isn't calculated, but taken as 0.1 eV. The transitions between bands are smeared by 0.1 eV, and their lifetimes, which would smooth peaks and dips, are left out.", "A reflectance is a flat surface's at normal incidence, and the colour is that of its mirror reflection in daylight. They and ε are means over polarisations. The film is free-standing and has that mean ε, and the sunlight is AM1.5G. The sphere is far smaller than the wavelength, and a value for a range is a mean over photon energy. The dip is the lowest clear local minimum from 390 to 750 nm, and its place is only rough.", "The lowest plasmon is taken as the first energy at which ε₁ rises through zero with an ε₂ under 2, or under 5 if that zero is sharp. The strongest peak of energy loss can lie far higher. Over 8 eV ε₁ often grazes zero, so the plasmon can be many eV wide, and another zero could have counted. Its energy hasn't been tested against measurement."], "values": {"unscreened_plasma_energy_of_free_electrons_eV": 1.99, "lowest_plasmon_eV": 14.72, "interband_onset_eV": null, "reflectance_percent": {"450 nm": 56, "550 nm": 48, "633 nm": 51, "650 nm": 52}, "permittivity_at_633_nm": {"ε1": 8.2, "ε2": 22}, "dip_in_reflectance": {"wavelength_nm": 540, "reflectance_percent": 47}, "interband_ε2": {"0.5 eV": 43, "0.75 eV": 40, "1 eV": 38, "1.25 eV": 36, "1.5 eV": 34, "2 eV": 22, "3 eV": 32, "5 eV": 9.4}, "colour_CIELAB": {"L*": 76, "a*": 4, "b*": -6, "C*": 7}, "sunlight_absorbed_by_an_opaque_piece_percent": 44, "daylight_through_a_10_nm_film_percent": 20, "absorption_of_a_small_sphere_in_water_um2_per_um3": {"400 to 700 nm": 7.8, "700 to 1350 nm": 3.4}, "mean_interband_ε2_from_800_to_2500_nm": 38}, "structure": {"cell": {"a": 6.096}, "sites": [["Ti", "4a", 0, 0, 0], ["Ru", "4c", 0.25, 0.25, 0.25], ["Pt", "4d", 0.75, 0.75, 0.75], ["Zn", "4b", 0.5, 0.5, 0.5]], "relaxed_in": "r²SCAN", "starting_structure": "a calculated one from the Alexandria database"}, "ground_state": {"method": "r²SCAN", "program": "dft", "energy_above_hull_meV_per_atom": 0, "magnetic_order": "none"}, "notes_on_the_results": {"notes": ["The mean ε₁ first rises through zero at 0.20 eV, but with an ε₂ of 69 that is too damped to count as a plasmon. The lowest zero that is sharp, or has little loss, is the plasmon at 14.72 eV.", "Up to 8 eV, the mean ε₂ of the transitions between bands has local peaks of 44 at 0.5 eV and 32 at 2.9 eV. It is already over 1 at 0.3 eV, the lowest energy that is looked at, so no onset is given. A clear window, in which it stays under 1 just above the plasmon, is looked for only where the plasmon lies under 5 eV.", "Between 0.5 and 5 eV, a small sphere of it in water absorbs with its most prominent peak at 2.20 eV, where its cross-section for each volume is 8.2 μm² per μm³ and ε is 9.8 + 20i. By 5 eV that cross-section has risen further, to 56. The sphere's plasmon needs ε₁ near −3.5 and a small ε₂."]}, "run_times": {"this_property": ["r²SCAN single point with independent-particle optics (4 atoms, 1,024 k-points, 64 bands, k·p interpolation between the k-points): 19 s on 4 vCPUs (AMD EPYC)."]}}